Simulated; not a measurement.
{"formula": "Rb3Sb", "space_group": "P6_3/mmc", "property": "Seebeck coefficient against doping and temperature", "of": {"carriers": "holes"}, "method": {"name": "Boltzmann equation at a constant relaxation time, on HSE06's bands with spin–orbit coupling, as our own script fitted them to its levels and r²SCAN's", "program": "The DFT code and BoltzTraP2 26.3.1", "known_error": "In our tests on 16 doped crystals with gaps under 1 eV in r²SCAN, it missed 66 measured coefficients by 20 μV/K in the median, and nine in ten by under 70. Our checks add no k-points between the lines that a note describes, so a value can occasionally be off by several times what they show, above all where many bands cross near an edge, as in a supercell."}, "notes": ["Each mass is that of one parabolic band with as many holes and the same conductivity or Seebeck coefficient. Those are of the holes alone, and count the undoped crystal's own among them.", "The values without an axis are for grains of all orientations side by side.", "While one sign of carrier conducts, the coefficient depends on how the relaxation time changes with energy, and not on its length. The second set of values has scattering in proportion to the density of states, which in doped crystals missed measurements by more, nearly always falling short, and sometimes had the wrong sign.", "Doping only moves the Fermi level in the static crystal's bands, which is crude at 10²¹ per cm³. Phonon drag and polarons are left out, and whether the crystal can be so doped or so heated isn't calculated."], "caution": "Some of these results are doubtful; see the notes after them.", "structure": {"cell": {"a": 6.306, "c": 11.124}, "sites": [["Rb", "2b", 0, 0, 0.25], ["Rb", "4f", "1/3", "2/3", 0.5837], ["Sb", "2c", "1/3", "2/3", 0.25]], "relaxed_in": "r²SCAN+rVV10", "starting_structure": "a calculated one from the Materials Project"}, "values": {"net_doping_per_cm3": [1e+18, 1e+19, 1e+20, 1e+21], "seebeck_coefficient_microvolt_per_K": {"300 K": [752, 554, 357, 168], "600 K": [-174, 560, 401, 200], "900 K": [-279, -195, 364, 212]}, "seebeck_coefficient_with_scattering_by_density_of_states_microvolt_per_K": {"300 K": [698, 502, 307, 135], "600 K": [-499, -561, 305, 223], "900 K": [-251, -328, -430, 168]}, "seebeck_coefficient_by_axis_microvolt_per_K": {"a": {"300 K": [781, 582, 384, 186], "600 K": [-174, 569, 409, 206], "900 K": [-280, -193, 369, 214]}, "c": {"300 K": [721, 523, 326, 143], "600 K": [-176, 548, 388, 190], "900 K": [-278, -199, 358, 207]}}, "conductivity_over_relaxation_time_1e18_per_ohm_m_s": {"300 K": [0.0073, 0.073, 0.72, 6.4], "600 K": [0.019, 0.051, 0.49, 4.6], "900 K": [0.45, 0.21, 0.39, 3.5]}, "conductivity_over_relaxation_time_by_axis_1e18_per_ohm_m_s": {"a": {"300 K": [0.0057, 0.057, 0.57, 5.7], "600 K": [0.017, 0.046, 0.44, 4.2], "900 K": [0.41, 0.2, 0.37, 3.3]}, "c": {"300 K": [0.01, 0.1, 1.0, 7.9], "600 K": [0.023, 0.061, 0.59, 5.2], "900 K": [0.53, 0.25, 0.45, 3.9]}}, "undoped_seebeck_coefficient_microvolt_per_K": {"600 K": -410, "900 K": -276}, "undoped_seebeck_coefficient_with_scattering_by_density_of_states_microvolt_per_K": {"600 K": -394, "900 K": -240}, "undoped_seebeck_coefficient_by_axis_microvolt_per_K": {"a": {"600 K": -411, "900 K": -277}, "c": {"600 K": -408, "900 K": -275}}, "undoped_conductivity_over_relaxation_time_1e18_per_ohm_m_s": {"600 K": 0.048, "900 K": 0.51}, "undoped_conductivity_over_relaxation_time_by_axis_1e18_per_ohm_m_s": {"a": {"600 K": 0.044, "900 K": 0.46}, "c": {"600 K": 0.058, "900 K": 0.6}}, "undoped_carriers_of_each_sign_per_cm3": {"600 K": 3.1e+17, "900 K": 3.6e+18}, "fermi_level_below_the_valence_band_top_eV": {"300 K": [-0.17, -0.11, -0.05, 0.02], "600 K": [-0.39, -0.27, -0.15, -0.02], "900 K": [-0.51, -0.44, -0.27, -0.08]}, "conductivity_mass_in_electron_masses": {"300 K": [3.9, 3.9, 3.9, 4.4], "600 K": [5.7, 5.7, 5.7, 6.2], "900 K": [7.5, 7.5, 7.5, 8.1]}, "seebeck_mass_in_electron_masses": {"300 K": [7.4, 7.4, 7.4, 7.2], "600 K": [5.3, 5.3, 5.2, 4.8], "900 K": [3.9, 3.9, 3.9, 3.6]}, "highest_power_factor_over_relaxation_time_1e10_W_per_m_K2_s": {"300 K": 18, "600 K": 18, "900 K": 16}, "doping_at_that_power_factor_per_cm3": {"300 K": 9e+20, "600 K": 1e+21, "900 K": 1e+21}, "seebeck_coefficient_at_that_power_factor_microvolt_per_K": {"300 K": 174, "600 K": 200, "900 K": 212}, "gap_of_these_bands_eV": 0.59}, "ground_state": {"method": "r²SCAN+rVV10", "program": "dft", "energy_above_hull_meV_per_atom": 0, "magnetic_order": "none"}, "notes_on_the_results": {"notes": ["The bands are r²SCAN's, corrected by a fit to HSE06's own levels at 36 k-points. Near the edges the fit misses a point that is left out of it by about 5 meV, on average.", "The bands have a gap of 0.59 eV, against a gap of 0.45 eV in r²SCAN with spin–orbit coupling.", "Within 0.3 eV of their top, the valence bands have maxima at H (2 valleys), at L (3 valleys, 0.04 eV lower), at Γ (one valley, 0.07 eV lower) and at Γ (one valley, 0.09 eV lower). Valleys with a barrier of under 15 meV between them count as one. Where two bands cross, the interpolation can make the crossing look like a valley.", "The sums count the calculated bands' states within 1.2 eV of the band edges, with BoltzTraP2's limit on the Fermi function's argument (fd._FD_XMAX) set to 60. For the second set, our script finds the mean squared velocity at each energy in bins of 0.005 meV, on up to eight randomly shifted k-meshes.", "BoltzTraP2 interpolated the bands from 135 k-points that symmetry leaves distinct, and misses further points near the edges by about 1 meV. The crystal's lattice planes lie up to 11.1 Å apart, so each k-point near a band edge was put on a line of 16 across the zone, at right angles to those planes. As a check, the sums were repeated with lines of half as many, and with a Fourier series that is smoother from one line to the next, each time with other random shifts. That changes the given tables of Seebeck coefficients and conductivities by 3% or less, with a coefficient's size taken as at least 86 μV/K and at most 500.", "The undoped crystal's own electrons and holes change the coefficient by 10 μV/K or more up to 10¹⁹ per cm³ at 600 K and up to 10²⁰ at 900 K, and the second set's often at heavier doping and lower temperature too. Those values, of which some even have their sign reversed, hang on the gap, and on giving electrons and holes the same relaxation time.", "The undoped values hang on the gap, and the coefficient above all on the assumption that electrons and holes have the same relaxation time. At 300 K so few carriers cross the gap that they aren't given.", "The highest power factor is sought among the dopings of 10¹⁷ to 10²¹ per cm³ that give the coefficient the carriers' own sign, and leave the Fermi level within 0.5 eV of the gap. At 600 and 900 K it is still rising at one of those limits.", "The remaining notes are on the crystal's structure and ground state.", "In r²SCAN+rVV10, a gap as narrow as this crystal's is often half the real one, or less."]}, "run_times": {"this_property": ["r²SCAN single point, 2 runs (8 atoms): 7 s (32 k-points) and 16 s (144 k-points) on 4 vCPUs (AMD EPYC).", "r²SCAN single point with band energies, 2 runs (8 atoms, 75 k-points): 15 s (bands at 39 k-points) and 23 s (bands at 56 k-points) on 4 vCPUs (AMD EPYC).", "r²SCAN+SOC single point with band energies, 5 runs (8 atoms, 75 k-points): from 7 s (bands at 6 k-points) to 17 s (bands at 54 k-points) on 16 vCPUs, summing to 51 s.", "Gaussian-process model of a hybrid's correction to the bands, 3 runs: 1 to 2 s each on 4 vCPUs (AMD EPYC), summing to 5 s.", "HSE06+SOC single point with band energies, 2 runs (8 atoms, 18 k-points, light settings): 1.9 min (bands at 12 k-points) and 2.6 min (bands at 18 k-points) on 16 vCPUs (AMD EPYC).", "r²SCAN+SOC single point with band energies (8 atoms, 75 k-points, bands at 93 k-points): 50 s on 16 vCPUs (Intel Xeon).", "BoltzTraP2, band interpolation and Boltzmann transport, 3 runs (8 atoms, 8 bands): from 7 s (99 irreducible k-points) to 11 s (135 irreducible k-points) on 4 vCPUs (AMD EPYC), summing to 27 s.", "BoltzTraP2, band interpolation and search for valleys (8 atoms, 8 bands, 48 irreducible k-points): 3 s on 4 vCPUs (AMD EPYC).", "Together these used 1.8 vCPU-hours."]}}